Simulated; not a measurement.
{"formula": "Y5Pd2Bi", "space_group": "I4/mcm", "property": "Bader charges", "method": {"name": "r²SCAN, with Bader's analysis of an all-electron density by linearised augmented plane waves (LAPW), on the structure that was relaxed by PAW", "program": "The DFT code, after a first analysis in the DFT code", "known_error": "LAPW is used since a first analysis by PAW showed a very flat density between the atoms. There a small change of the density can create, remove or multiply the electrons outside the atoms, and the DFT code warns that even a small error or strain can change an atom's charge by over 1 e. We give no figure for LAPW's own error, and these values are for one functional, one volume and one k-mesh, and for its default basis. A larger basis can still change or remove a faint maximum."}, "notes": ["Sites are numbered by element in the order of the structure's list, and are given only where an element's atoms differ by 0.05 e or more.", "A Bader charge is not an oxidation state: in a salt it's usually smaller, and in an alloy it also counts how the atoms share the space.", "Our own script averages the atoms' charges, and gives any maximum of the density on a bond between two like atoms of a non-metal or metalloid to those atoms.", "Electrons between the atoms, as in an electride, count as an atom's unless the density has a maximum there.", "The values leave out spin–orbit coupling."], "values": {"mean_charges_e": {"Y": 1.4, "Pd": -2.32, "Bi": -2.14}, "charges_of_unlike_sites_e": {"Y1": 1.45, "Y2": 1.38}, "mean_basin_volumes_Å3": {"Y": 19.3, "Pd": 33.4, "Bi": 44.9}, "electrons_outside_the_atoms_per_formula_unit": 0.21}, "structure": {"cell": {"a": 7.844, "c": 13.674}, "sites": [["Y", "4c", 0, 0, 0], ["Y", "16l", 0.1543, 0.6543, 0.1402], ["Pd", "8h", 0.3629, 0.8629, 0], ["Bi", "4a", 0, 0, 0.25]], "relaxed_in": "r²SCAN", "starting_structure": "a calculated one from the Materials Project"}, "ground_state": {"method": "r²SCAN", "program": "dft", "energy_above_hull_meV_per_atom": 4, "magnetic_order": "none"}, "notes_on_the_results": {"notes": ["The density has maxima away from the nuclei, whose 0.21 electrons per formula unit belong to no atom.", "Those maxima are faint: on the way to a nearby nucleus the density falls by at most 0.58%. The charges of a formula unit's atoms add up to the electrons outside the atoms, and so depend on them too.", "No other run in this record confirms LAPW's figures."]}, "run_times": {"this_property": ["r²SCAN single point with Bader charges (16 atoms, 245 k-points): 19 s on 16 vCPUs (AMD EPYC).", "r²SCAN all-electron LAPW single point with Bader charges (16 atoms, 245 k-points): 8.8 min on 4 vCPUs (Intel Xeon).", "Together these used 40 vCPU-minutes."]}}